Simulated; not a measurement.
{"formula": "NpBeP", "space_group": "P6_3/mmc", "property": "magnetic ground state among collinear orders", "method": {"name": "r²SCAN", "program": "dft", "known_error": "On compounds of Ce, Yb and the actinides in our tests, it told rightly whether a magnet has a net moment or is an antiferromagnet in 29 of 41, and gave moments to 30 of 43 that have no magnetic order."}, "notes": ["The moments are spins alone, and a site's is that within a sphere whose radius is about 0.4 of its atom's shortest bond.", "The values with spin–orbit coupling rest on a further run, with no atom moved and the spins started along c. All the others leave it out. A small change in an actinide's spin doesn't show that the coupling matters little.", "A partly filled 5f shell has several states in r²SCAN, and a calculation can end in one that is up to 0.1 eV per atom above the lowest, with another gap and another ranking of the magnetic orders. In our tests, r²SCAN's volumes for metals with moments on uranium, plutonium or americium ran from 6% too small to 15% too large.", "The moments on neptunium are the spins alone, without the orbital moment, which opposes the spin and is usually as large or larger. The real moments on neptunium, and their order, may be quite different, and in many such metals they vanish.", "The fillings of the 5f orbitals in these states weren't compared, so some of the difference between them may not be a coupling of the spins.", "DFT can miss strong correlation in the 5f bands of neptunium, so the real states at the Fermi level may be quite different.", "r²SCAN can give a metal moments that are too large, or that the real one lacks, and can choose the wrong order."], "caution": "Some of these results are doubtful; see the notes after them.", "values": {"magnetic_order": "antiferromagnetic", "kind_of_order_is_decided_in_this_method": true, "net_moment_μB_per_formula_unit": 0.0, "site_moments_μB": {"Np": [3.62, -3.62]}, "with_spin_orbit": {"sizes_of_spin_moments_μB": {"Np": 3.41}}, "without_it_on_the_same_k_points": {"sizes_of_spin_moments_μB": {"Np": 3.62}}, "list_of_orders_from_another_structure_or_filling": [{"order": "the ground state's order (spins opposed in 2/3 of the Np–Np pairs at 3.68 Å, all at 4.16 Å and 2/3 at 6.37 Å)", "energy_meV_per_magnetic_atom": -149}, {"order": "spins opposed in 2/3 of the Np–Np pairs at 3.68 Å, none at 4.16 Å and 1/3 at 6.37 Å", "energy_meV_per_magnetic_atom": -148}, {"order": "spins opposed in 2/3 of the Np–Np pairs at 3.68 Å, all at 4.16 Å and 1/3 at 6.37 Å", "energy_meV_per_magnetic_atom": -141}, {"order": "spins opposed in 2/3 of the Np–Np pairs at 3.68 Å, half at 4.16 Å and 2/3 at 6.37 Å", "energy_meV_per_magnetic_atom": -24}, {"order": "parallel spins", "energy_meV_per_magnetic_atom": 0}]}, "structure": {"cell": {"a": 3.708, "c": 8.37}, "sites": [["Np", "2a", 0, 0, 0], ["Be", "2c", "1/3", "2/3", 0.25], ["P", "2d", "1/3", "2/3", 0.75]], "relaxed_in": "r²SCAN", "starting_structure": "a calculated one from the Open Quantum Materials Database"}, "ground_state": {"method": "r²SCAN", "program": "dft", "energy_above_hull_meV_per_atom": 35}, "notes_on_the_results": {"notes": ["By their coarse meshes of k-points, the list's energies can be several meV off.", "Spins are opposed in 2/3 of the Np–Np pairs at 3.71 Å and in all at 4.19 Å. The spins form alternating (102) layers, 2.5 Å apart.", "This is the lowest state found from eight collinear starts. The list's distances and energies, per Np, are from rougher runs with fewer k-points, on the structure to which parallel spins first relaxed. With the two compared states relaxed and with the full k-points, this state lies 27 meV per Np below parallel spins. The list leaves out further states, from −18.6 up.", "Parallel spins gain 135 meV per Np by a distortion that changes the crystal's symmetry, to which an opposed order led, and the comparison allows for that. Much of that gain may come from another filling of the f orbitals, and not from the atoms' moves.", "In its magnetic order, a distortion strains the crystal by up to 0.6%, which is averaged out in the structure that is given.", "The list is from before parallel spins gained 135 meV per Np, so its differences hold much of that gain, and aren't couplings of the spins."]}}